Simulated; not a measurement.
{"formula": "PtO2", "space_group": "Pnnm", "property": "point defect", "of": {"defect": "C on O's site"}, "method": {"name": "r²SCAN supercell at one k-point, searched from several starting structures in PBEsol, corrected for its size, and set against HSE06's band edges", "program": "VASP 6.6.1, with our DFT code for the band edges and the permittivity, and pydefect 0.10.1 for the correction", "known_error": "Twenty-four acceptors' levels were 0.26 eV from measured ones on average, and mostly too deep; formation energies were 0.5 eV off for Schottky and Frenkel pairs, nearly all in halides, and a like calculation of neutral oxygen vacancies was 0.8 eV off."}, "notes": ["Charges from 0 to −2 were calculated, in a supercell of 78 atoms whose images lie 9.6 Å apart. There, at one mean-value k-point, away from Γ, VASP relaxed six defect structures with PBEsol, and then, with r²SCAN, the best at each charge that the defect held. A relaxation stops, often at its first step in the second functional, once it is predicted to gain under 4 meV more in the first or 8 meV in the second, and that gain is counted. One that runs out of steps may have up to 50 meV left. The size correction (after Kumagai and Oba) uses a static permittivity of 14.7 to 15.2 by axis.", "Only the nearest neighbours are listed, so longer bonds may be left out.", "The remaining notes are on the crystal's structure and ground state.", "The measured crystal that matches it was made under high pressure, and may be only metastable at normal pressure."], "caution": "Some of these results are doubtful; see the notes after them.", "structure": {"cell": {"a": 4.53, "b": 4.51, "c": 3.147}, "sites": [["Pt", "2a", 0, 0, 0], ["O", "4g", 0.2621, 0.3578, 0]], "relaxed_in": "r²SCAN", "starting_structure": "a measured one from the Crystallography Open Database"}, "values": {"host_band_gap_eV": 2.04, "stable_charges": [0], "further_charges_may_be_stable": true, "transition_levels": [], "formation_energy_with_fermi_level_at_valence_band_top_eV": {"0": 4.27}, "formation_energy_with_fermi_level_in_mid_gap_eV": 4.27, "growth_for_these_energies": {"chemical_potentials_from_elements_at_0_K_eV": {"C": -2.5, "O": -0.8}, "in_equilibrium_with": ["solid Pt₃O₄ from the Materials Project", "solid CO₂ from the Materials Project"]}}, "ground_state": {"method": "r²SCAN", "program": "our DFT code", "energy_above_hull_meV_per_atom": 0, "magnetic_order": "none"}, "notes_on_the_results": {"notes": ["Aligned by the mean electrostatic potential, HSE06's valence-band top lies 0.93 eV below r²SCAN's, and its conduction-band bottom 0.34 eV above r²SCAN's, whose gap is 0.78 eV with the supercell's settings. These values leave out spin–orbit coupling, which hardly changes the ground state's gap. Unless it is said below, a deep level stays put while those edges move, so its depth changes by that edge's shift.", "The defect is neutral at every Fermi level, with no level in the gap.", "At a charge of 0, it has 3 Pt at 1.90 to 1.94 Å, where O had 3 Pt at 2.01 Å.", "By these energies the crystal can't form from O₂ at 1000 K and 1 bar (−1.10 eV for O), so the growth that needs the least of that gas is taken, whether or not it is the best.", "No run was made at a positive charge, since the search stops where PBEsol shows no level of the defect's own for more holes, so such a state isn't ruled out.", "The remaining notes are on the crystal's structure and ground state.", "In our tests on compounds of Rh, Ir, Pd, Pt or Au with oxygen or a halogen, so narrow a gap in r²SCAN was typically 45 to 65% narrower than HSE06's, which may itself be too wide."]}, "run_times": {"this_property": ["Our DFT code, r²SCAN single point (6 atoms, 175 k-points): 6 s on 4 vCPUs (AMD EPYC).", "Our DFT code, HSE06 single point with band energies (6 atoms, 250 k-points, bands at 10 k-points): 53 s on 16 vCPUs (AMD EPYC).", "Our DFT code, r²SCAN single point with band energies (6 atoms, 441 k-points, bands at 4 k-points): 6 s on 4 vCPUs (AMD EPYC).", "Our DFT code, r²SCAN DFPT Γ-point phonons, permittivity and Born charges with their ground state (6 atoms, 350 k-points, further k-points of its own for the field's response): 16 s on 16 vCPUs (AMD EPYC).", "pydefect, finite-size charge corrections, 3 runs: 3 s each on 4 vCPUs (AMD EPYC), summing to 9 s.", "Its runs, timed or not, include those on the perfect crystal, and any on an element, but not those behind its hull of competing phases."]}}